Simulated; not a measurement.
{"material": "amorphous Si₂₂Zr₁₈Zn₆Te₅₄ oxide", "nominal_atomic_percent": {"O": 65.99, "Si": 7.48, "Te": 18.37, "Zn": 2.04, "Zr": 6.12}, "how_its_cells_were_made": "The learned potential PET-MAD-S 1.6 cooled 6 melts of about 98 atoms (starting temperature 3100 to 4000 K) at 67 to 88 K/ps, with its pressure corrected to DFT's, to 45% of their starting temperature, and then to 300 K in a few ps. VASP, in r²SCAN+rVV10 without spin, then relaxed each glass's atoms and volume at 0 K. Springs kept the hot anions from pairing. So fast a quench leaves more disorder than a real glass has, and the composition may really crystallise or unmix.", "cell": "Number 5 of 6. One cell's values scatter about the glass's.", "atoms_in_the_cell": {"O": 66, "Si": 8, "Te": 18, "Zn": 2, "Zr": 6}, "structure": {"method": "A learned potential's quench, last relaxed in r²SCAN+rVV10 by our DFT code.", "cubic_cell_side_angstrom": 11.536, "positions_angstrom": {"O": [[9.77, 6.4, 3.04], [9.35, 11.36, 2.8], [0.47, 6.51, 2.02], [3.31, 10.36, 8.36], [1.67, 1.94, 2.66], [2.2, 2.88, 10.49], [10.56, 2.22, 2.48], [8.92, 8.5, 7.51], [5.48, 2.24, 6.83], [6.04, 7.55, 1.42], [2.98, 0.79, 0.64], [3.35, 1.59, 8.09], [7.12, 3.01, 4.95], [6.3, 4.89, 0.67], [5.12, 4.96, 5.78], [9.79, 1.6, 5.12], [9.57, 9.09, 4.67], [7.46, 6.9, 10.79], [9.92, 10.89, 6.93], [10.61, 9.98, 10.46], [2.62, 4.19, 6.16], [1.48, 8.07, 4.03], [6.36, 7.34, 5.08], [2.76, 7.83, 1.35], [7.87, 1.32, 7.42], [3.38, 11.14, 5.18], [0.96, 0.3, 7.95], [10.15, 7.77, 0.51], [2.17, 5.95, 11.07], [5.43, 9.59, 4.05], [9.38, 4.25, 1.05], [10.58, 6.29, 7.12], [8.26, 3.53, 9.12], [10.63, 4.29, 10.15], [1.17, 2.01, 5.4], [5.59, 0.18, 11.21], [3.82, 4.11, 2.05], [4.34, 10.1, 1.32], [10.47, 2.2, 7.75], [6.94, 10.62, 1.63], [0.36, 10.59, 5.42], [10.1, 1.32, 10.72], [0.96, 8.36, 11.08], [3.38, 8.21, 10.31], [2.13, 10.68, 2.77], [8.65, 8.66, 2.22], [8.16, 10.98, 9.98], [5.48, 7.75, 8.75], [6.25, 0.39, 5.01], [6.31, 5.27, 3.26], [5.97, 9.25, 10.91], [4.22, 8.59, 6.16], [4.89, 2.62, 0.38], [10.61, 7.48, 9.51], [3.34, 6.32, 7.33], [1.53, 8.0, 7.85], [0.73, 4.39, 4.0], [4.36, 4.07, 8.21], [4.06, 7.33, 3.8], [1.19, 5.19, 8.47], [0.87, 3.94, 0.97], [7.42, 2.14, 11.5], [4.64, 2.1, 4.29], [9.4, 4.05, 3.87], [5.6, 2.08, 9.47], [0.26, 0.02, 1.06]], "Si": [[5.75, 10.36, 0.55], [5.9, 1.99, 5.31], [10.93, 8.42, 10.79], [3.91, 4.88, 6.89], [5.95, 1.73, 11.0], [2.31, 7.5, 11.32], [4.71, 2.48, 8.21], [4.98, 8.22, 4.78]], "Te": [[8.76, 2.94, 7.41], [8.88, 2.29, 3.63], [7.48, 6.45, 1.17], [2.41, 0.3, 9.08], [10.61, 9.28, 6.19], [9.4, 11.23, 11.34], [4.68, 11.43, 3.91], [10.6, 7.94, 2.42], [2.49, 10.57, 0.95], [5.48, 7.44, 10.63], [2.18, 3.27, 4.44], [2.37, 6.79, 2.97], [9.26, 6.87, 8.34], [1.15, 6.33, 7.04], [6.8, 5.47, 5.03], [0.19, 0.66, 2.8], [5.64, 3.64, 1.94], [8.05, 10.11, 3.26]], "Zn": [[8.57, 11.29, 8.21], [2.03, 9.86, 4.63]], "Zr": [[1.01, 4.46, 10.37], [10.87, 4.63, 2.39], [9.2, 3.16, 10.93], [2.57, 2.77, 0.9], [11.35, 0.94, 6.39], [3.63, 8.38, 8.04]]}}, "density": {"method": "The volume that VASP's r²SCAN+rVV10 gave after the learned potential's quench.", "known_error": "It was 4% from the measured density (root mean square) in 45 oxide glasses and dense films.", "g_per_cm3": 4.6}, "thermal_conductivity": {"method": "Calculated by the harmonic theory of Allen and Feldman, in r²SCAN+rVV10 without spin, by our plane-wave PAW DFT code. That relaxed the cell's atoms again at its volume, to 0.003 eV/Å, and found its force constants by perturbation theory, at 500 eV and Γ. They were interpolated to 4×4×4 wavevectors, with the long-ranged forces of the Born charges. A mode's diffusivity sums its couplings to the others by the heat flux, and we gave that sum's delta function a Gaussian's standard deviation of 1 meV, which is four spacings of the lower half of the modes. The modes have Bose–Einstein statistics, and the structure is frozen at every temperature. Anharmonicity, the long free paths of sound waves, any electrons' heat and a film's interfaces are left out.", "known_error": "It usually reads low, and it failed its check on films. For about 55 bulk oxide glasses at room temperature, it gave a median 0.8 of the measured value, and 0.65 to 1.1 for eight in ten. About a quarter of those were measured as diffusivities, which we multiplied by our own heat capacities. For 19 oxide and nitride films the median was 0.8 too, but that range was 0.5 to 1.6, and it predicted the changes between one laboratory's films no better than assuming none. In–Zn and In–Ga–Zn oxides read 0.45 to 0.75, and no oxide of Hf or Zr could be checked. Other temperatures are nearly unchecked, and the cold values can be much lower still, as Si₃N₄'s was at 100 K.", "at_300_k_w_per_m_k": 0.538, "along_x_y_and_z_at_300_k_w_per_m_k": [0.507, 0.568, 0.539], "by_temperature_w_per_m_k": {"100 K": 0.323, "150 K": 0.411, "200 K": 0.469, "250 K": 0.509, "300 K": 0.538, "400 K": 0.576, "500 K": 0.598, "600 K": 0.611}}, "dielectric_response": {"method": "Perturbation theory in r²SCAN+rVV10 by our DFT code, on a shifted 2×2×2 mesh, with the ions' part from the harmonic modes at Γ. One soft mode can dominate that part in a cell.", "known_error": "These weren't themselves checked against measurements. In 356 oxide cells both constants were a median 2% above those of a method in VASP, whose static constant erred by about 25% against measured oxides. That one was 1.6 to 1.8 times too high for five of nine films with much La or Zr, and only 0.4 to 0.6 of the four highest measured constants, those of Nb₂O₅, SrTa₂O₆, LaLuO₃ and a bismuth borate.", "electronic_dielectric_constant": 3.68, "static_dielectric_constant": 15.9, "mean_born_charges_e": {"O": -2.06, "Si": 3.78, "Te": 3.92, "Zn": 2.17, "Zr": 5.08}}, "run_times": ["r²SCAN+rVV10 relaxation, perturbation theory with a field and Allen–Feldman sums in our DFT code (100 atoms): 802 s on 16 vCPUs (AMD EPYC)."]}